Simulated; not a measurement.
{"formula": "Hf2NbPd", "space_group": "P4/mmm", "property": "electric field gradients and quadrupole couplings", "method": {"name": "r²SCAN", "program": "our DFT code", "known_error": "In our tests on 74 crystals, 83 quadrupole couplings of various elements lay typically 10% from the measured ones, and within 25% four times in five, though small ones can be far off."}, "notes": ["The gradients are for atoms at rest. Vzz is the tensor's principal value of largest size. A coupling is the size of eQVzz/h, for the isotope's tabulated quadrupole moment Q (Stone, IAEA, INDC(NDS)-0833, 2021).", "Spin–orbit coupling is left out, which can move the gradients at and beside Hf. In our tests it moved some heavy elements' by next to nothing, and Bi's in Bi₂Se₃ by over half.", "The gradient at Pd is what is left of large parts that cancel. In our repeats of gradients over 0.3 × 10²¹ V/m² that passed our other checks, our DFT code's and VASP's sizes differed by over a quarter at 3 of 36 sites of Pd and 12 of 55 of Pt."], "caution": "Some of these results are doubtful; see the notes after them.", "structure": {"cell": {"a": 3.335, "c": 6.776}, "sites": [["Hf", "2g", 0, 0, 0.2528], ["Nb", "1c", 0.5, 0.5, 0], ["Pd", "1d", 0.5, 0.5, 0.5]], "relaxed_in": "r²SCAN", "starting_structure": "a calculated one from the Alexandria database"}, "values": {"sites": {"Hf": {"Vzz_1e21_V_per_m2": 7.88, "asymmetry": 0.0, "isotope": "177Hf", "quadrupole_coupling_size_MHz": 642, "highest_NQR_line_MHz": 138}, "Nb": {"Vzz_1e21_V_per_m2": 9.99, "asymmetry": 0.0, "Vzz_axis": "along c", "isotope": "93Nb", "quadrupole_coupling_size_MHz": 77.3, "highest_NQR_line_MHz": 12.9}, "Pd": {"Vzz_1e21_V_per_m2": -10.1, "asymmetry": 0.0, "isotope": "105Pd", "quadrupole_coupling_size_MHz": 162, "highest_NQR_line_MHz": 48.5}}}, "ground_state": {"method": "r²SCAN", "program": "our DFT code", "energy_above_hull_meV_per_atom": 44, "magnetic_order": "none"}, "notes_on_the_results": {"notes": ["By Löwdin's projections, Nb's d orbitals hold 4.50 electrons, and dxy + dx²−y² − (dxz + dyz)/2 − dz² is −0.04, with z along the axis of Vzz. These counts move charge from anions to cations, so they compare only between sites with like neighbours, and to about 0.03 electron. A positive imbalance makes Vzz more positive, but uneven p orbitals, which aren't counted, often outweigh it.", "At Hf and Pd, a coarser mesh of k-points may change the gradient by up to a quarter, or by 0.04 × 10²¹ V/m² where it is small."]}, "run_times": {"this_property": ["Our DFT code, r²SCAN single point with electric field gradients (4 atoms, 13,520 k-points): 21 s on 16 vCPUs (AMD EPYC).", "Our DFT code, r²SCAN single point with electric field gradients (4 atoms, 5,202 k-points): 28 s on 4 vCPUs (AMD EPYC).", "Our DFT code, r²SCAN single point (4 atoms, 2,744 k-points): 26 s on 4 vCPUs (AMD EPYC).", "Together these used 9.2 vCPU-minutes."]}}